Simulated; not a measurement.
{"formula": "MgFeF4", "space_group": "P-1", "property": "relaxed structure and formation energy", "method": {"name": "r²SCAN+U (U = 2.5 eV on Fe)", "program": "dft", "known_error": "On oxides and halides with a U in our tests, it missed measured formation enthalpies by 0.03 eV per atom and volumes by 1% on average. Its competing phases and elements may have used any of our builds. Put on one zero, their energies agreed within 0.13 meV per atom in nine of ten, but about one magnetic run in fifty ended in another state."}, "notes": ["A learned potential took the relaxation's first steps, and DFT finished it. No distortion of lower symmetry was looked for, except any that an order of spins or orbitals brings, so the crystal may be unstable against one.", "The hull is built from a list of measured and predicted phases of these elements, in the same method. Most of those were relaxed by a learned potential and then loosely by DFT, which in a few left the potential's cell as it was.", "The energies of the metals with a U, and of O₂, F₂ and Cl₂, each have a shift that is fitted to measured formation enthalpies.", "In our tests on fluorides of Cr and Co, the method favoured the metal's higher valence by about 0.2 eV per metal atom, which bears on the energy above the hull.", "A label such as Fe1 counts that element's sites, in the structure's order.", "The formation energy is relative to hcp Mg, Fe's fitted energy and F₂'s fitted energy.", "In our tests on five chlorides and bromides, the gap in r²SCAN with a U was up to 1.5 eV too narrow. We have tested no fluoride, whose gap may be several eV too narrow.", "r²SCAN+U can choose the wrong magnetic order, or give one to a crystal that really has none."], "caution": "Some of these results are doubtful; see the notes after them.", "structure": {"cell": {"a": 5.015, "b": 5.492, "c": 5.702, "alpha": 109.5, "beta": 109.13, "gamma": 90.43}, "sites": [["Mg", "2i", 0.2511, 0.6757, 0.4892], ["Fe", "1a", 0, 0, 0], ["Fe", "1e", 0.5, 0.5, 0], ["F", "2i", 0.1586, 0.4555, 0.6926], ["F", "2i", 0.1919, 0.9719, 0.7503], ["F", "2i", 0.2919, 0.7871, 0.2115], ["F", "2i", 0.3498, 0.3333, 0.2649]], "relaxed_in": "r²SCAN+U (U = 2.5 eV on Fe)", "before_relaxation": {"source": "a calculated one from the Alexandria database", "space_group": "P-1", "cell": {"a": 5.088, "b": 5.564, "c": 5.809, "alpha": 110, "beta": 109.4, "gamma": 90.28}, "sites": [["Mg", "2i", 0.2499, 0.676, 0.4882], ["Fe", "1a", 0, 0, 0], ["Fe", "1e", 0.5, 0.5, 0], ["F", "2i", 0.1598, 0.4556, 0.691], ["F", "2i", 0.1922, 0.9719, 0.7512], ["F", "2i", 0.2887, 0.784, 0.2095], ["F", "2i", 0.3495, 0.3322, 0.2641]]}}, "values": {"formation_energy_eV_per_atom": -3.119, "energy_above_hull_meV_per_atom": 74, "band_gap_eV": 3.2, "gap_is_direct": false, "least_direct_gap_eV": 3.32, "density_g_per_cm3": 3.74, "volume_Å3_per_atom": 11.55, "magnetic_order": "ferrimagnetic", "kind_of_order_is_decided_in_this_method": true, "net_moment_μB_per_formula_unit": 0.0, "dimensions_of_bonding": 3, "is_polar": false, "nearest_neighbours_Å": {"Mg–F": 1.9, "Fe–F": 1.93}, "neighbours": {"Mg": "6 F at 1.90 to 2.07 Å [MgF₆ octahedron, angles 75 to 108°]", "Fe1": "6 F (2 at 1.93, 2 at 2.19 and 2 at 2.25 Å, the nearest two 180° apart) [FeF₆ octahedron, uneven bonds, angles 82 to 98°]", "Fe2": "6 F (2 at 1.95, 2 at 2.15 and 2 at 2.31 Å)", "F1": "1 Fe at 1.95 Å and 2 Mg at 1.97 and 2.07 Å", "F2": "1 Mg at 1.90 Å and 1 Fe at 1.93 Å", "F3": "1 Mg at 1.94 Å and 2 Fe at 2.15 and 2.19 Å", "F4": "2 Mg at 2.05 and 2.06 Å and 2 Fe at 2.25 and 2.31 Å"}, "shortest_distances_of_other_pairs_Å": {"Mg–Mg": 3.16, "Mg–Fe": 3.24, "Fe–Fe": 3.7}, "lowest_mixture_of_other_formulas": [{"formula": "FeF2", "space_group": "P4_2/mnm", "share_of_atoms": 0.5, "formation_energy_eV_per_atom": -2.537, "structure_is_from": "the Materials Project"}, {"formula": "MgF2", "space_group": "P4_2/mnm", "share_of_atoms": 0.5, "formation_energy_eV_per_atom": -3.849, "structure_is_from": "the Materials Project"}], "energy_above_that_mixture_meV_per_atom": 74}, "notes_on_the_results": {"notes": ["Through its 6 F, Mg shares edges with 2 Mg and 2 Fe, and corners with 5 Fe. Through its 6 F, Fe1 shares corners with 8 Mg and 4 Fe (Fe–F–Fe 108 to 119°). Through its 6 F, Fe2 shares edges with 4 Mg, and corners with 2 Mg and 4 Fe (Fe–F–Fe 108 to 119°).", "Another structure of this formula, one from the Materials Project in space group C2/c, lies 12 meV per atom above the crystal.", "Its opposed Fe moments are equal, as in an antiferromagnet, and it counts as ferrimagnetic only because no symmetry relates their sites.", "Occupations of the d shells' natural orbitals, out of 1 for each spin, with U = 2.5 eV on Fe: Fe1, majority 1.00 × 4, 0.99 and minority 0.99, 0.10, 0.04, 0.03 × 2; Fe2, majority 1.00 × 4, 0.99 and minority 0.99, 0.10, 0.05, 0.03, 0.02.", "The electrons with a U may settle in several states, and this is the lowest that a search found in this cell.", "The band gap runs from the top of the valence bands at the zone-boundary point k = (0.5, −0.5, 0) in the spin of the negative moments to the bottom of the conduction bands at Γ in the other. The least direct gap within one spin lies at Γ. Here k is in the reciprocal axes of the conventional cell."]}, "run_times": {"relaxation_and_ground_state": ["The learned potential PET-OMat, first guess at the structure, which DFT may not use (12 atoms): 8 s on 4 vCPUs (AMD EPYC).", "r²SCAN+U single point, 11 runs (12 atoms): from 11 s (72 k-points, light settings) to 37 s (72 k-points, spin-polarised) on 4 vCPUs (Intel Xeon), summing to 4.4 min.", "r²SCAN+U single point, 15 runs (spin-polarised): from 6 s (24 atoms, 36 k-points, light settings) to 23 s (24 atoms, 40 k-points, light settings) on 16 vCPUs, summing to 3.1 min.", "r²SCAN+U search for the lowest filling of the orbitals, 2 runs (12 atoms, spin-polarised, light settings): 32 s (3×3×3 k-mesh) and 90 s (18 k-points) on 4 vCPUs (Intel Xeon).", "r²SCAN+U relaxation (12 atoms, 64 k-points, spin-polarised, 6 steps): 19 s on 16 vCPUs (Intel Xeon).", "r²SCAN+U single point with band energies, 2 runs (12 atoms, 288 k-points, spin-polarised): 13 s (bands at 14 k-points) and 14 s (bands at 196 k-points) on 16 vCPUs (AMD EPYC).", "Together these used 89 vCPU-minutes."]}}